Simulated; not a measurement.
{"formula": "MgMnScS4", "space_group": "C2/c", "property": "magnetic ground state among collinear orders", "method": {"name": "r²SCAN", "program": "dft", "known_error": "On insulators without a U in our tests, it told rightly whether a magnet has a net moment or is an antiferromagnet in 124 of 135, missed measured ordered moments by 0.4 μB on average, and gave an order to 9 of 22 that really have none. Its competing phases and elements may have used one too. Put on one zero, their energies agreed within 0.13 meV per atom in nine of ten, but about one magnetic run in fifty ended in another state."}, "notes": ["The moments are spins alone, and a site's is that within a sphere whose radius is about 0.4 of its atom's shortest bond.", "A label such as S1 counts that element's sites, in the structure's order."], "caution": "Some of these results are doubtful; see the notes after them.", "structure": {"cell": {"a": 10.226, "b": 10.247, "c": 7.491, "beta": 132.66}, "sites": [["Mg", "4e", 0, 0.3814, 0.25], ["Mn", "4c", 0.25, 0.25, 0], ["Sc", "4a", 0, 0, 0], ["S", "8f", 0.0131, 0.2482, 0.9916], ["S", "8f", 0.2349, 0.0164, 0.9706]], "relaxed_in": "r²SCAN", "starting_structure": "a calculated one from the Materials Project"}, "values": {"magnetic_order": "antiferromagnetic", "kind_of_order_is_decided_in_this_method": true, "net_moment_μB_per_formula_unit": 0.0, "site_moments_μB": {"Mn": [3.69, -3.69], "S1": [0.06, -0.06], "S2": [0.03, -0.03]}, "list_of_orders_from_another_structure_or_filling": [{"order": "parallel spins", "energy_meV_per_magnetic_atom": 0}, {"order": "spins opposed in none of the Mn–Mn pairs at 3.75 Å and 1/4 at 6.33 Å", "energy_meV_per_magnetic_atom": 12.2}, {"order": "spins opposed in none of the Mn–Mn pairs at 3.75 Å and half at 6.33 Å", "energy_meV_per_magnetic_atom": 24}, {"order": "the ground state's order (spins opposed in all of the Mn–Mn pairs at 3.75 Å and all at 6.33 Å)", "energy_meV_per_magnetic_atom": 50}]}, "ground_state": {"method": "r²SCAN", "program": "dft", "energy_above_hull_meV_per_atom": 48}, "notes_on_the_results": {"notes": ["By their coarse meshes of k-points, the list's energies can be several meV off.", "The runs in the list of orders had another structure, spin state or filling of the orbitals than the ground state, so their energies don't measure the coupling of its spins.", "The crystal's relaxation began in space group Imma with 14 atoms in the primitive cell, and didn't keep that symmetry.", "Spins are opposed in all of the Mn–Mn pairs at 3.77 Å. The spins form alternating (110) layers, 3.0 Å apart.", "This is the lowest state found from ten collinear starts. The list's distances and energies, per Mn, are from rougher runs with fewer k-points, on the structure to which parallel spins first relaxed. With the two compared states relaxed and with the full k-points, this state lies 13.4 meV per Mn below parallel spins. The list leaves out further states, from +60 up.", "This order ends lower than in the list, after a relaxation that strains the crystal by up to 4.0% and shifts atoms by up to 0.11 Å.", "Parallel spins gain 24 meV per Mn by a distortion that changes the crystal's symmetry, to which an opposed order led, and the comparison allows for that.", "Without a U, the gap in r²SCAN of a compound with moments on an open d shell can be several times too narrow."]}}